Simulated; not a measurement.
{"formula": "BaIn2P2", "space_group": "P2_1/m", "property": "a calculation that gave no result", "of": {"calculation": "a search for hops in a learned potential", "settings": {"ion": "Ba", "by": "interstitial"}}, "method": {"name": "a search for hops in a learned potential, for the crystal as relaxed in r²SCAN+rVV10", "program": "UPET 0.3.1, and the DFT code"}, "caution": "The crystal's structure or ground state is in some doubt; see the notes after the results.", "structure": {"cell": {"a": 10.015, "b": 4.187, "c": 13.033, "beta": 95.31}, "sites": [["Ba", "2e", 0.0525, 0.25, 0.344], ["Ba", "2e", 0.66, 0.25, 0.9106], ["In", "2e", 0.0525, 0.25, 0.9041], ["In", "2e", 0.2724, 0.25, 0.7828], ["In", "2e", 0.4541, 0.25, 0.3365], ["In", "2e", 0.6872, 0.25, 0.467], ["P", "2e", 0.1079, 0.25, 0.1053], ["P", "2e", 0.1755, 0.25, 0.5888], ["P", "2e", 0.5773, 0.25, 0.1629], ["P", "2e", 0.7036, 0.25, 0.6669]], "relaxed_in": "r²SCAN+rVV10", "starting_structure": "a measured one from the Crystallography Open Database"}, "ground_state": {"method": "r²SCAN+rVV10", "program": "dft", "energy_above_hull_meV_per_atom": 0, "magnetic_order": "none"}, "notes_on_the_results": {"notes": ["No barrier is given for interstitial Ba, since the search in the learned potential failed to reach the saddle of a hop that may decide the barrier, and a second search, in PET-OMat, gave no sound path either. So DFT had no sound path to calculate. The search ran in the learned potential PET-MAD, in a supercell of 60 atoms that repeats every 10.0 Å, with the crystal's lattice held. The interstitial and its saddles were then relaxed again in a cell of 240 atoms (20.0 Å), whose energies are given. The potential has no notion of charge. The interstitial can rest in several forms. Form A is at (0.63, 0.02, 0.46), with 2 P at 2.90 to 3.10 Å and 5 In at 3.14 to 3.60 Å (1 atom of In has moved 2.5 Å). Form B, which is 0.16 eV higher, is at (0.49, 0.05, 0.34), with 2 P at 2.88 to 3.03 Å and 5 In at 3.23 to 3.53 Å (1 atom of In has moved 2.5 Å). Form C, which is 0.77 eV higher, is at (0.84, 0.25, 0.25), with 4 P at 2.97 to 3.08 Å, 5 In at 3.00 to 3.40 Å and 1 Ba at 3.11 Å. Energies are counted from the interstitial's lowest form. The interstitial's lowest hops are one from form A to form A, of 2.25 Å along b, with its saddle at 0.59 eV (0.87 in the smaller cell); one from form B to form B, of 1.71 Å along b, at 0.83 eV; one from form B to form B, of 2.48 Å along b, at 0.86 eV; one from form A to form B, of 2.03 Å, at 0.89 eV; one from form A to form A, of 3.52 Å, at 1.15 eV. Of 26 candidate hops, 20 were followed to a saddle, and 4 of those proved to be several hops in a row. As the potential relaxes them, without DFT, the hops that it followed to a saddle cross the crystal along b at 0.86 eV, which is at best an upper limit. That figure doesn't count as a value. Halfway along, and roughly relaxed by the potential in the smaller cell, one hop whose saddle wasn't reached lies at 0.88 eV. The search broke down there, so that is no result. The search was then repeated with PET-OMat as the potential. As the potential relaxes them, without DFT, the hops that it followed to a saddle cross the crystal along b at 0.90 eV, which is at best an upper limit. That figure doesn't count as a value. Halfway along, and roughly relaxed by the potential in the smaller cell, one hop whose saddle wasn't reached lies at 0.86 eV. The search broke down there, so that is no result. Its band had its highest image at 1.87 eV when given up, which is no result either. Every barrier, place, length and energy here, but the perfect crystal's, comes from structures that the learned potential relaxed and DFT didn't. Fixed settings of the search for hops, unless a run says otherwise: BFGS relaxes the defect's forms to 0.015 eV/Å or for 150 steps, whichever comes first. Each hop is first relaxed halfway along, in up to 5 of the roomiest ways past the atoms in between. Only hops that may bear on a barrier, and a few more, get a band, by one of those ways. Another way gets one only if its middle lies below that band's top, so a lower way can be missed. A band starts with 5 to 9 images between its ends, and has springs of 1 eV/Å² and the improved tangent. FIRE moves it to 0.3 eV/Å or for 25 steps, and then, with its top image climbing and looser limits for the others, to 0.04 eV/Å or for 80 steps. A band that passes a resting place is split there. A top image that hasn't settled is then moved on its own, by BFGS. A hop is given up if its ends relax to other places, if over 0.12 eV/Å is left on its top image, or if an atom jumps over 2.2 Å between images. In a larger cell BFGS relaxes each form and saddle to 0.01 eV/Å or for 110 steps, with a saddle kept from moving along its unstable mode, or along its band if none is found. It counts as lost there if its fastest atom's distance to one of its 4 nearest neighbours changes by over 0.3 Å. Any band still running 120 minutes into the search is stopped, and so is any relaxation at 180 minutes. Fixed settings of the denser bands in PET-MAD: up to 12 hops that still have no saddle, and may decide the easiest path or the barrier that was asked for, get such bands from two starts, and keep the lower. Those have 7 to 35 images between their ends, whatever number the run has set, and springs of 5 eV/Å². FIRE moves them whole for up to 250 steps, and only then do their top images climb, by BFGS. They are given up 220 minutes into the search, and in this potential the search's other two limits on time are 180 minutes longer than usual. Within one search, any second potential only recalculates the energies, with no atom moved, and its figures aren't given here.", "The remaining notes are on the crystal's structure and ground state.", "Learned potentials relaxed some other structures of this formula and put them higher, and DFT didn't calculate them, so one may still be lower.", "At its size, the gap in r²SCAN+rVV10 is typically 20 to 40% too narrow, by our tests, and can be under half the real one."]}, "run_times": {"this_calculation": ["The learned potential PET-MAD, relaxations and nudged elastic bands for an interstitial's hops, then single points of the smaller cell in PET-OMat (61 atoms, at least 20 paths, minima and saddles relaxed again with 241 atoms): 1.8 h on 16 vCPUs (Intel Xeon).", "The learned potential PET-OMat, relaxations and nudged elastic bands for an interstitial's hops, then single points of the smaller cell in PET-MAD (61 atoms, at least 32 paths, minima and saddles relaxed again with 241 atoms): 4.0 h on 16 vCPUs (AMD EPYC).", "Together these used 94 vCPU-hours."]}}